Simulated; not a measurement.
{"series": "Ir through openings in monolayer 1T-PtS₂", "what_changes": "the opening", "about": "These values are gathered from the members' own records, and the series may have further members that aren't given here. A pair of members is compared in the methods that have both. The methods disagree on it if two put it in opposite orders, each by more than any stated margin, and it's otherwise too close to tell if one is within that margin. Signs are counted likewise. A percentage is null where the mean size is within the margin. Agreement between methods doesn't show that they're right.", "quantities": [{"quantity": "the barrier for one neutral atom to pass through, from where it lands on the upper face (0 where it falls into the opening; a low one can hide a deep trap, as it leaves out the energy to get away), in eV", "methods_and_checks": ["Plane-wave PAW DFT in our DFT code, on a neutral, free-standing sheet. r²SCAN+rVV10 (in TaS₂ and NbS₂, rev-vdW-DF2) relaxed the minima and paths, which the learned potential PET-MAD-S 1.6 proposed, and the other functionals are single points at its structures. The barriers are unchecked, as we found no measured one for a metal's passage through a known opening. Against related measurements, mostly on supported sheets or bulk crystals, r²SCAN+rVV10 missed two of our marks. Taking a top under the free atom's energy plus 0.3 eV as passable, it gave 4 of 5 reported outcomes (3 of them inferred with DFT's help), but not the only one that was blocked, Au at bilayer silica. For K on graphene it gave a binding 46% (0.46 eV) stronger, and a height just over 7% lower, than those on graphite, against marks of 25% and 7%. It met our marks on 6 bond lengths in graphene's holes (1.2% off on average; 4 are EXAFS fits of N-doped carbon powders) and on adatoms' sites and magnetism (5 of 6 right, but not Co's site). The search can miss a lower path or minimum. A second one, with other random starts and twice the effort, moved 5 of 58 random cases' barriers by over 0.1 eV: one down by 0.4 eV (53%), and four up by 8 to 14%. Another learned potential led DFT to a barrier over 0.1 eV lower in 2 of 27 (by 4 to 5%), and to such a deeper minimum in 1 of 28 (by 7% of its binding). Cells about twice as large moved 10 barriers by 0.05 eV on average (1.5% of their mean, but 45% of the smallest), and their binding energies by up to 7%, though the cases that depend most on the k-mesh weren't among them. In 4 cases VASP, on the same structures, differed by up to 0.02 eV in the barrier (at most 8%) and up to 0.13 eV in the binding energy (29% of that one)."], "members": [{"member": "no defect", "note": "A trap lies on the path, out of which the atom has to climb about 2.5 eV in r²SCAN+rVV10, more than the barrier from above.", "r²SCAN+rVV10": 2.09, "HSE06+rVV10": 2.09, "rev-vdW-DF2": 1.99, "RPBE": 2.09}, {"member": "one S vacancy in the upper face", "note": "On the way from below the atom meets a trap, out of which it has to climb about 1.8 eV in r²SCAN+rVV10, more than the barrier from that side.", "r²SCAN+rVV10": 2.34, "HSE06+rVV10": 2.59, "rev-vdW-DF2": 2.05, "RPBE": 2.1}, {"member": "two S vacancies, one in each face and as close as they can be", "note": "A trap lies on the path, out of which the atom has to climb about 2.6 eV in r²SCAN+rVV10, more than the barrier from above. In r²SCAN+rVV10 the opening holds the atom 2.0 eV more tightly than the perfect sheet does, so getting away costs more than passing. ", "r²SCAN+rVV10": 1.3, "HSE06+rVV10": 1.51, "rev-vdW-DF2": 0.95, "RPBE": 0.84}], "agreement": {"margin": 0.1, "all methods": {"on_each_member's_sign": {"agree": 3, "disagree": 0}, "on_each_pair's_order": {"disagree": 0, "too_close_to_tell": 1}}, "HSE06+rVV10 against r²SCAN+rVV10": {"on_each_member's_sign": {"agree": 3, "disagree": 0}, "on_each_pair's_order": {"agree": 3, "disagree": 0}, "mean_difference": 0.153, "mean_absolute_difference_as_percent_of_the_mean_size": 8.0, "mean_absolute_difference_in_changes_between_members_as_percent_of_their_mean_size": 24.0}, "rev-vdW-DF2 against r²SCAN+rVV10": {"on_each_member's_sign": {"agree": 3, "disagree": 0}, "on_each_pair's_order": {"disagree": 0, "too_close_to_tell": 1}, "mean_difference": -0.247, "mean_absolute_difference_as_percent_of_the_mean_size": 12.9, "mean_absolute_difference_in_changes_between_members_as_percent_of_their_mean_size": 24.0}, "RPBE against r²SCAN+rVV10": {"on_each_member's_sign": {"agree": 3, "disagree": 0}, "on_each_pair's_order": {"disagree": 0, "too_close_to_tell": 1}, "mean_difference": -0.233, "mean_absolute_difference_as_percent_of_the_mean_size": 12.2, "mean_absolute_difference_in_changes_between_members_as_percent_of_their_mean_size": 44.2}}}, {"quantity": "the atom's binding energy in the deepest minimum that was found at the opening with the sheet's atoms in their places, from the free atom (positive where it binds), in eV", "methods_and_checks": ["Plane-wave PAW DFT in our DFT code, on a neutral, free-standing sheet. r²SCAN+rVV10 (in TaS₂ and NbS₂, rev-vdW-DF2) relaxed the minima and paths, which the learned potential PET-MAD-S 1.6 proposed, and the other functionals are single points at its structures. The barriers are unchecked, as we found no measured one for a metal's passage through a known opening. Against related measurements, mostly on supported sheets or bulk crystals, r²SCAN+rVV10 missed two of our marks. Taking a top under the free atom's energy plus 0.3 eV as passable, it gave 4 of 5 reported outcomes (3 of them inferred with DFT's help), but not the only one that was blocked, Au at bilayer silica. For K on graphene it gave a binding 46% (0.46 eV) stronger, and a height just over 7% lower, than those on graphite, against marks of 25% and 7%. It met our marks on 6 bond lengths in graphene's holes (1.2% off on average; 4 are EXAFS fits of N-doped carbon powders) and on adatoms' sites and magnetism (5 of 6 right, but not Co's site). The search can miss a lower path or minimum. A second one, with other random starts and twice the effort, moved 5 of 58 random cases' barriers by over 0.1 eV: one down by 0.4 eV (53%), and four up by 8 to 14%. Another learned potential led DFT to a barrier over 0.1 eV lower in 2 of 27 (by 4 to 5%), and to such a deeper minimum in 1 of 28 (by 7% of its binding). Cells about twice as large moved 10 barriers by 0.05 eV on average (1.5% of their mean, but 45% of the smallest), and their binding energies by up to 7%, though the cases that depend most on the k-mesh weren't among them. In 4 cases VASP, on the same structures, differed by up to 0.02 eV in the barrier (at most 8%) and up to 0.13 eV in the binding energy (29% of that one)."], "members": [{"member": "no defect", "note": "In its deepest minimum the guest has taken the site of one Pt, which it has pushed 2.3 Å away. That minimum still counts, as that atom keeps at least half of its bonds.", "r²SCAN+rVV10": 4.7, "HSE06+rVV10": 4.5, "rev-vdW-DF2": 4.92, "RPBE": 3.9}, {"member": "one S vacancy in the upper face", "r²SCAN+rVV10": 5.49, "HSE06+rVV10": 5.41, "rev-vdW-DF2": 5.37, "RPBE": 4.18}, {"member": "two S vacancies, one in each face and as close as they can be", "note": "In r²SCAN+rVV10 a minimum with an atom of the sheet out of its place lies 1.25 eV deeper. ", "r²SCAN+rVV10": 5.59, "HSE06+rVV10": 5.53, "rev-vdW-DF2": 5.48, "RPBE": 4.29}], "agreement": {"margin": 0.1, "all methods": {"on_each_member's_sign": {"agree": 3, "disagree": 0}, "on_each_pair's_order": {"disagree": 0, "too_close_to_tell": 1}}, "HSE06+rVV10 against r²SCAN+rVV10": {"on_each_member's_sign": {"agree": 3, "disagree": 0}, "on_each_pair's_order": {"disagree": 0, "too_close_to_tell": 1}, "mean_difference": -0.113, "mean_absolute_difference_as_percent_of_the_mean_size": 2.2, "mean_absolute_difference_in_changes_between_members_as_percent_of_their_mean_size": 15.7}, "rev-vdW-DF2 against r²SCAN+rVV10": {"on_each_member's_sign": {"agree": 3, "disagree": 0}, "on_each_pair's_order": {"disagree": 0, "too_close_to_tell": 1}, "mean_difference": -0.00333, "mean_absolute_difference_as_percent_of_the_mean_size": 2.9, "mean_absolute_difference_in_changes_between_members_as_percent_of_their_mean_size": 38.2}, "RPBE against r²SCAN+rVV10": {"on_each_member's_sign": {"agree": 3, "disagree": 0}, "on_each_pair's_order": {"disagree": 0, "too_close_to_tell": 1}, "mean_difference": -1.14, "mean_absolute_difference_as_percent_of_the_mean_size": 21.6, "mean_absolute_difference_in_changes_between_members_as_percent_of_their_mean_size": 57.3}}}]}